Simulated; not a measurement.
{"formula": "TaNiAu", "space_group": "Imm2", "property": "optical response and colour of a metal", "method": {"name": "r²SCAN", "program": "dft", "known_error": "In our tests on 21 metals, its reflectance near 633 nm missed the measured one by 4 percentage points in the median, but by 19 to 28 in copper, TiN and AuAl₂, and in an earlier test by 38 in VN."}, "notes": ["The spectrum is that of independent particles, without local fields or spin–orbit coupling. The free electrons' damping isn't calculated, but taken as 0.1 eV. The transitions between bands are smeared by 0.1 eV, and their lifetimes, which would smooth peaks and dips, are left out.", "A reflectance is a flat surface's at normal incidence, and the colour is that of its mirror reflection in daylight. They and ε are means over polarisations. The film is free-standing and has that mean ε, and the sunlight is AM1.5G. The sphere is far smaller than the wavelength, and a value for a range is a mean over photon energy.", "r²SCAN puts the filled d bands of Au too high, so any transitions from them begin too low, in a true metal by some tenths of an eV.", "The lowest plasmon is taken as the first energy at which ε₁ rises through zero with an ε₂ under 2, or under 5 if that zero is sharp. The strongest peak of energy loss can lie far higher. Over 8 eV ε₁ often grazes zero, so the plasmon can be many eV wide, and another zero could have counted. Its energy hasn't been tested against measurement."], "values": {"unscreened_plasma_energy_of_free_electrons_eV": 4.47, "least_unscreened_plasma_energy_over_polarisations_eV": 3.15, "polarisation_of_plasmon_and_onset": "along a", "lowest_plasmon_eV": 14.06, "interband_onset_eV": null, "reflectance_percent": {"450 nm": 55, "550 nm": 50, "633 nm": 49, "650 nm": 49}, "permittivity_at_633_nm": {"ε1": 13, "ε2": 20}, "interband_ε2": {"0.5 eV": 12, "0.75 eV": 18, "1 eV": 22, "1.25 eV": 27, "1.5 eV": 18, "2 eV": 20, "3 eV": 27, "5 eV": 9.4}, "colour_CIELAB": {"L*": 76, "a*": 0, "b*": -4, "C*": 4}, "sunlight_absorbed_by_an_opaque_piece_percent": 47, "daylight_through_a_10_nm_film_percent": 19, "width_of_hyperbolic_range_eV": 0.0, "absorption_of_a_small_sphere_in_water_um2_per_um3": {"400 to 700 nm": 8.3, "700 to 1350 nm": 4.8}, "mean_interband_ε2_from_800_to_2500_nm": 20}, "structure": {"cell": {"a": 2.976, "b": 3.611, "c": 8.391}, "sites": [["Ta", "2a", 0, 0, 0], ["Ni", "2a", 0, 0, 0.3466], ["Au", "2a", 0, 0, 0.6801]], "relaxed_in": "r²SCAN", "starting_structure": "a calculated one from the Alexandria database"}, "ground_state": {"method": "r²SCAN", "program": "dft", "energy_above_hull_meV_per_atom": 56, "magnetic_order": "none"}, "notes_on_the_results": {"notes": ["The free electrons' plasma energy is 4.47 eV (5.9 along a, 3.8 along b and 3.2 along c). The plasmon is given for light polarised along a, where the crystal conducts best. That polarisation's ε₁ first rises through zero at 1.37 eV, but with an ε₂ of 19 that is too damped to count as a plasmon. The lowest zero that is sharp, or has little loss, is the plasmon at 14.06 eV.", "Up to 8 eV, the mean ε₂ of the transitions between bands has local peaks of 29 at 1.2 eV and 28 at 2.9 eV. For light polarised along a, the ε₂ of the transitions between bands is already over 1 at 0.3 eV, the lowest energy that is looked at, so no onset is given. A clear window, in which it stays under 1 just above the plasmon, is looked for only where the plasmon lies under 5 eV.", "At 633 nm, depending on the polarisation, it reflects 48% along a, 44% along b and 54% along c, a contrast of 9 points by the unrounded values.", "The absorption of a small sphere of it in water has no strong, clear peak between 0.5 and 5 eV, but rises to 57 μm² per μm³ by 5 eV. The sphere's plasmon needs ε₁ near −3.5 and a small ε₂.", "From 2.89 eV to 3.90 eV, ε₁ is negative for one polarisation and positive for another, and that is the widest of several such stretches. But to count as hyperbolic it has to be larger in size than ε₂ in both, and no such range is 0.05 eV wide. Within that stretch it comes nearest at 3.02 eV, where ε is −4.2 + 25i along a, 3.8 + 23i along b and −0.64 + 31i along c."]}, "run_times": {"this_property": ["r²SCAN single point with independent-particle optics (3 atoms, 1,296 k-points, 51 bands, k·p interpolation between the k-points): 41 s on 4 vCPUs (AMD EPYC)."]}}